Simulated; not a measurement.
{"formula": "NbP2NCl12", "space_group": "C2/c", "property": "spin–orbit splittings at the band edges", "method": {"name": "r²SCAN with spin–orbit coupling", "program": "dft", "known_error": "In our tests on 11 semiconductors with no atom heavier than tellurium, r²SCAN's split-off energies were typically 5% under the measured ones (in Carrier and Wei, arXiv:cond-mat/0403409), while its gaps are usually too narrow, and its spin splittings have had only one test against measurement (Sakano et al., arXiv:1205.3005)."}, "notes": ["The bands, and so the gap, were made self-consistent with spin–orbit coupling, with no atom moved.", "The crystal has an inversion, which with time reversal keeps every level twofold, so no band's spins are split.", "Coordinates of k are in the reciprocal axes of the conventional cell.", "The remaining notes are on the crystal's structure and ground state.", "In a crystal of molecules, the gap in r²SCAN+rVV10 was typically 35 to 45% narrower than by G₀W₀ in our tests."], "structure": {"cell": {"a": 13.358, "b": 8.495, "c": 14.874, "beta": 104.5}, "sites": [["Nb", "4a", 0, 0, 0], ["P", "8f", 0.1135, 0.4219, 0.2712], ["N", "4e", 0, 0.363, 0.25], ["Cl", "8f", 0.0408, 0.2715, 0.5067], ["Cl", "8f", 0.0734, 0.0184, 0.1615], ["Cl", "8f", 0.1322, 0.3647, 0.826], ["Cl", "8f", 0.1631, 0.0612, 0.9723], ["Cl", "8f", 0.1679, 0.428, 0.1598], ["Cl", "8f", 0.2047, 0.2791, 0.358]], "relaxed_in": "r²SCAN+rVV10", "starting_structure": "a measured one from the Crystallography Open Database"}, "values": {"r²SCAN_gap_without_the_coupling_eV": 2.74, "r²SCAN_gap_with_the_coupling_eV": 2.72, "valence_top_at": "zone-boundary point k = (1, 0, 0)", "conduction_bottom_at": "Γ", "valence_spin_splitting_meV": 0, "valence_spin_splitting_coefficient_α_eV_Å": 0, "conduction_spin_splitting_meV": 0, "conduction_spin_splitting_coefficient_α_eV_Å": 0}, "ground_state": {"method": "r²SCAN+rVV10", "program": "dft", "energy_above_hull_meV_per_atom": 0, "magnetic_order": "none"}, "notes_on_the_results": {"notes": ["Without the coupling, neither edge is a threefold level that lies clear of the other bands, so no split-off energy is given."]}, "run_times": {"this_property": ["r²SCAN single point (32 atoms, 15 k-points): 28 s on 4 vCPUs (Intel Xeon).", "r²SCAN single point (32 atoms, 64 k-points): 40 s on 16 vCPUs (Intel Xeon).", "r²SCAN single point with band energies, 2 runs (32 atoms, 15 k-points): 12 s (bands at 50 k-points) and 27 s (bands at 40 k-points) on 16 vCPUs.", "r²SCAN+SOC single point with band energies (32 atoms, 15 k-points, with a search for the band edges over many further k-points): 72 s on 16 vCPUs (Intel Xeon).", "Together these used 42 vCPU-minutes."]}}